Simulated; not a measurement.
{"formula": "Sb2TeS5", "space_group": "Cmcm", "property": "large polarons", "method": {"name": "r²SCAN+rVV10, by Fröhlich's model and Feynman's solution of it, from the band masses, the Born charges and the vibrations at Γ, with the response to a field in r²SCAN", "program": "dft", "known_error": "In our tests on six simple semiconductors and halides, the electrons' coupling lay within 20% of the value that follows from measurements in five (listed by Devreese, arXiv:cond-mat/0004497) and was half of it in CuCl (whose measured phonon we took from memory), and holes, edges of d or f bands and compounds of Pb, Bi or Po weren't tested."}, "notes": ["The values leave out spin–orbit coupling.", "The remaining notes are on the crystal's structure and ground state.", "Without spin–orbit coupling, a narrow gap in r²SCAN+rVV10 of a compound of Sb, Te, Hg or Tl can be too wide as well as too narrow."], "caution": "Some of these results are doubtful; see the notes after them.", "structure": {"cell": {"a": 5.376, "b": 14.383, "c": 12.362}, "sites": [["Sb", "8f", 0, 0.1677, 0.0648], ["Te", "4c", 0, 0.8305, 0.25], ["S", "4c", 0, 0.289, 0.25], ["S", "8f", 0, 0.0589, 0.609], ["S", "8f", 0, 0.3082, 0.5488]], "relaxed_in": "r²SCAN+rVV10", "starting_structure": "a calculated one from the Alexandria database"}, "values": {"electron_frohlich_coupling": null, "electron_polaron_binding_meV": null, "electron_polaron_mass_m_e": null, "hole_frohlich_coupling": null, "hole_polaron_binding_meV": null, "hole_polaron_mass_m_e": null, "mean_longitudinal_polar_phonon_meV": null}, "ground_state": {"method": "r²SCAN+rVV10", "program": "dft", "energy_above_hull_meV_per_atom": 120, "magnetic_order": "none"}, "notes_on_the_results": {"notes": ["A vibration at Γ is imaginary, at 195i cm⁻¹, so the crystal would distort. That vibration's kinetic energy is 77% S and 22% Te. The model can't be solved with that vibration. ε∞, which doesn't depend on the vibrations, is 16.13."]}, "run_times": {"this_property": ["r²SCAN+rVV10 finite-difference Γ-point phonons with their ground state (16 atoms, 80 k-points): 2.7 min on 16 vCPUs (AMD EPYC).", "r²SCAN DFPT permittivity and Born charges with their ground state (16 atoms, 80 k-points, 675-point k-mesh for the density and further k-points of its own for the field's response): 17 s on one H100 GPU.", "r²SCAN+rVV10 single point with band energies, 2 runs (16 atoms, 72 k-points): 17 s (bands at 98 k-points) and 20 s (bands at 197 k-points) on 16 vCPUs (AMD EPYC).", "r²SCAN+rVV10 single point with band energies (16 atoms, 72 k-points, bands at 1 k-point): 16 s on 4 vCPUs (AMD EPYC).", "Together these used 54 vCPU-minutes and 17 s of an H100."]}}